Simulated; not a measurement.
{"formula": "Cs", "space_group": "Im-3m", "property": "relaxed structure and ground state", "method": {"name": "LDA", "program": "dft", "in_general": "The crystal is relaxed with density functional theory in a plane-wave PAW code, using LDA, the local density approximation, with spin. DFT starts from a learned potential's guess (PET-MAD or PET-OMat) where that lies near the starting structure, and from the starting structure too where the guess goes far. A few collinear magnetic orders are tried wherever a moment survives, and the relaxation keeps the starting symmetry unless such an order lowers it. All this is at 0 K, for perfectly ordered crystals, without zero-point energy, spin–orbit coupling, a Hubbard U or long-range dispersion forces."}, "structure": {"cell": {"a": 5.763}, "sites": [["Cs", "2a", 0, 0, 0]], "relaxed_in": "LDA", "starting_structure": "a measured one from the Crystallography Open Database", "before_relaxation": {"space_group": "Im-3m", "cell": {"a": 6.067}, "sites": [["Cs", "2a", 0, 0, 0]]}}, "values": {"volume_Å3_per_atom": 95.7, "density_g_per_cm3": 2.31, "formation_energy_eV_per_atom": 0.0, "band_gap_eV": 0.0, "magnetic_order": "none"}, "measured": ["Measured at 78 K: a = 6.067 Å (Barrett, Acta Crystallographica, 1956; COD 9011011). The relaxed volume is 14.3% smaller."], "notes_on_the_results": {"notes": ["Relaxed Cs: space group Im-3m, 1 atom in the primitive cell, 95.70 Å³ per atom, 2.31 g/cm³", "Neighbours: Cs has 14 Cs (8 at 4.99 and 6 at 5.76 Å).", "Formation energy: 0.000 eV per atom, from bcc Cs (space group Im-3m).", "Magnetism: no moments survive from a start with parallel spins.", "Band gap (LDA): none, so it is a metal. The density of states at the Fermi level, averaged over about 0.1 eV, is 1.37 per eV per atom."]}, "run_times": {"this_calculation": ["LDA single point (1 atom, 5×5×5 k-mesh, spin-polarised): 3 s on 4 vCPUs (AMD EPYC).", "LDA relaxation, 2 runs (1 atom): 6 s (10×10×10 k-mesh, 7 steps) and 8 s (13×13×13 k-mesh, 4 steps) on 4 vCPUs (AMD EPYC).", "LDA single point with band energies (1 atom, 8×8×8 k-mesh, bands at 96 k-points): 5 s on 4 vCPUs (AMD EPYC).", "Together these used 88 vCPU-seconds."]}}